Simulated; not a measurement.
{"formula": "LiEuErS3", "space_group": "C2/m", "property": "relaxed structure and formation energy", "method": {"name": "r²SCAN", "program": "our DFT code", "known_error": "On compounds of trivalent lanthanides with 4f in the core in our tests, it missed measured volumes by 1.5% and five formation enthalpies by 0.1 eV per atom on average. Its competing phases and elements may have used any of our builds. Put on one zero, their energies agreed within 0.13 meV per atom in nine of ten, but about one magnetic run in fifty ended in another state."}, "notes": ["A learned potential took the relaxation's first steps, and DFT finished it. No distortion of lower symmetry was looked for, except any that an order of spins or orbitals brings, so the crystal may be unstable against one.", "The hull is built from a list of measured and predicted phases of these elements, in the same method. Most of those were relaxed by a learned potential and then loosely by DFT, which in a few left the potential's cell as it was.", "A label such as S1 counts that element's sites, in the structure's order.", "Our list of phases has no other structure of this formula, so none was compared.", "Er is calculated as trivalent, with its 4f electrons held in the core, so their moment and levels are left out. Its PAW file is pslibrary's, regenerated with an added f projector that was set by agreement with VASP.", "r²SCAN can choose the wrong magnetic order in a metal."], "caution": "Some of these results are doubtful; see the notes after them.", "structure": {"cell": {"a": 16.716, "b": 3.894, "c": 8.169, "beta": 104.22}, "sites": [["Li", "4i", 0.0012, 0, 0.6989], ["Eu", "4i", 0.3653, 0, 0.9339], ["Er", "4i", 0.334, 0, 0.4111], ["S", "2a", 0, 0, 0], ["S", "2d", 0, 0.5, 0.5], ["S", "4i", 0.1673, 0, 0.3566], ["S", "4i", 0.1753, 0, 0.8187]], "relaxed_in": "r²SCAN", "before_relaxation": {"source": "a calculated one from the Open Quantum Materials Database", "space_group": "C2/m", "cell": {"a": 16.708, "b": 3.883, "c": 8.155, "beta": 104.39}, "sites": [["Li", "4i", 0.0038, 0, 0.7013], ["Eu", "4i", 0.367, 0, 0.9355], ["Er", "4i", 0.3342, 0, 0.4116], ["S", "2a", 0, 0, 0], ["S", "2d", 0, 0.5, 0.5], ["S", "4i", 0.1672, 0, 0.3541], ["S", "4i", 0.1753, 0, 0.8188]]}}, "values": {"formation_energy_eV_per_atom": -2.236, "energy_above_hull_meV_per_atom": 6, "band_gap_eV": 0.0, "states_at_fermi_level_per_eV_per_atom": 0.24, "unenhanced_sommerfeld_coefficient_mJ_per_K2_per_mol_of_atoms": 0.57, "density_g_per_cm3": 5.44, "volume_Å3_per_atom": 21.48, "magnetic_order_without_the_4f_moments_of_Er": "antiferromagnetic", "kind_of_order_is_decided_in_this_method": false, "net_moment_without_the_4f_moments_of_Er_μB_per_formula_unit": 0.0, "dimensions_of_bonding": 3, "is_polar": false, "nearest_neighbours_Å": {"Li–S": 2.46, "Er–S": 2.68, "Eu–S": 2.93}, "neighbours": {"Li": "5 S at 2.46 to 2.83 Å [distorted LiS₅ trigonal bipyramid]", "Eu": "7 S at 2.93 to 3.08 Å", "Er": "6 S at 2.68 to 2.72 Å [ErS₆ octahedron, angles 86 to 94°]", "S1": "2 Li at 2.46 Å (180° apart) and 4 Eu at 2.93 Å", "S2": "4 Li at 2.53 Å and 2 Er at 2.69 Å", "S3": "3 Er (1 at 2.71 and 2 at 2.72 Å), 1 Li at 2.74 Å and 2 Eu at 3.01 Å", "S4": "2 Er at 2.68 Å, 1 Li at 2.83 Å and 3 Eu (2 at 3.00 and 1 at 3.08 Å)"}, "shortest_distances_of_other_pairs_Å": {"Li–Li": 3.24, "Li–Er": 3.66, "Li–Eu": 3.81, "Eu–Eu": 3.89, "Er–Er": 3.89}, "lowest_mixture_of_other_formulas": [{"formula": "LiErS2", "space_group": "R-3m", "share_of_atoms": 0.667, "formation_energy_eV_per_atom": -2.135, "structure_is_from": "the Materials Project"}, {"formula": "EuS", "space_group": "Fm-3m", "share_of_atoms": 0.333, "formation_energy_eV_per_atom": -2.456, "structure_is_from": "the Materials Project"}], "energy_above_that_mixture_meV_per_atom": 6}, "notes_on_the_results": {"notes": ["The states at the Fermi level are averaged over about 0.1 eV. Its bands overlap so little that this average may be what gives it most of them, so they and the Sommerfeld coefficient are only rough.", "Through its 5 S, Li shares edges with 1 Li, 4 Eu and 4 Er, and corners with 5 Li (Li–S–Li 100 to 180°), 1 Eu and 1 Er. Through its 7 S, Eu shares faces with 2 Eu, edges with 4 Li, 3 Eu and 4 Er, and corners with 1 Li, 2 Eu and 4 Er. Through its 6 S, Er shares edges with 4 Li, 4 Eu and 4 Er, and corners with 1 Li, 4 Eu and 1 Er (Er–S–Er 180°).", "The formation energy is relative to bcc Li, distorted bcc Eu (antiferromagnetic in r²SCAN), hcp Er (taken without spin, though weak 5d moments would lower that metal by about 20 meV per atom in r²SCAN with 4f frozen) and orthorhombic S₈.", "Holding 4f in the core leaves false steps in formation energy from one lanthanide to the next. The energy above the hull mostly cancels these steps. r²SCAN can make the volume of a compound of divalent Eu 5% too small. A frozen 4f shell overstates the lanthanides' contraction.", "The magnetic order is undecided, since the lowest states are too close to rank with confidence.", "It has no gap, as the valence and conduction bands overlap, by at least 0.03 eV. r²SCAN puts europium's filled 4f states too high, which often closes a gap. In that functional the crystal's electrons nearly fill whole bands, so the real one may well be a semiconductor."]}, "run_times": {"relaxation_and_ground_state": ["The learned potential PET-OMat, first guess at the structure, which DFT may not use (12 atoms): 7 s on 4 vCPUs (AMD EPYC).", "Our DFT code, r²SCAN single point (12 atoms, 36 k-points, spin-polarised): 19 s on 4 vCPUs (Intel Xeon).", "Our DFT code, r²SCAN single point, 14 runs (spin-polarised): from 8 s (12 atoms, 160 k-points, light settings) to 90 s (24 atoms, 225 k-points) on 16 vCPUs (Intel Xeon), summing to 7.5 min.", "Our DFT code, r²SCAN relaxation (12 atoms, 160 k-points, spin-polarised, 6 steps): 31 s on 16 vCPUs (Intel Xeon).", "Our DFT code, r²SCAN single point with band energies, 2 runs (24 atoms, 225 k-points, spin-polarised): 45 s (bands at 23 k-points) and 1.7 min (bands at 131 k-points) on 16 vCPUs (Intel Xeon).", "Together these used 2.8 vCPU-hours."]}}